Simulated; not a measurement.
{"formula": "Y2CTe", "space_group": "R3m", "property": "plasma frequency and Fermi velocity", "method": {"name": "r²SCAN", "program": "The DFT code and BoltzTraP2 26.3.1", "known_error": "In our tests on 28 metals, its plasma frequencies missed the measured ones by 13% in the median and were mostly too high, most of all in the magnets Fe and FeSn, at 1.7 and 2.6 times the measured."}, "notes": ["BoltzTraP2 interpolated the bands from 1794 irreducible k-points. The sums over the Fermi surface are at 300 K, without spin–orbit coupling. The plasma frequency is Drude's, unscreened. All electrons are taken to have one mean free path λ, which isn't calculated. Correlations that make electrons heavier are left out."], "caution": "Some of these results are doubtful; see the notes after them.", "values": {"plasma_frequency_eV": 0.48, "rms_fermi_velocity_1e5_m_per_s": 2.36, "resistivity_times_mean_free_path_1e-16_ohm_m2": 548, "lowest_plasma_frequency_eV": 0.3, "highest_plasma_frequency_eV": 0.54, "resistivity_times_mean_free_path_along_best_axis_1e-16_ohm_m2": 440, "resistivity_times_mean_free_path_along_worst_axis_1e-16_ohm_m2": null}, "structure": {"cell": {"a": 3.83, "c": 21.195}, "sites": [["Y", "3a", 0, 0, 0], ["Y", "3a", 0, 0, 0.2087], ["C", "3a", 0, 0, 0.6028], ["Te", "3a", 0, 0, 0.7711]], "relaxed_in": "r²SCAN", "starting_structure": "a calculated one from the Alexandria database"}, "ground_state": {"method": "r²SCAN", "program": "dft", "energy_above_hull_meV_per_atom": 53, "magnetic_order": "none"}, "notes_on_the_results": {"notes": ["The plasma frequency is 0.54 eV in the ab plane and 0.30 along c, with a root mean square of 0.48. On their own k-mesh, these sums have 0.035 states per eV and atom at the Fermi level.", "The resistivity times λ is 440 × 10⁻¹⁶ Ω m² in the ab plane and 1100 along c, with a harmonic mean of 548. A product of over 999 isn't given as a value, since it is only rough, and the k-mesh's noise can make it far too low.", "In this method it has few carriers, whose number rests on a slight overlap of the bands, so these figures are only rough.", "The remaining notes are on the crystal's structure and ground state.", "The crystal lies 53 meV per atom above another structure of this formula, one from OQMD in space group P6_3/mmc.", "The ground state's bands, in r²SCAN, touch or overlap only slightly, and that functional can close a real gap.", "Spin–orbit coupling takes the ground state's density of states at the Fermi level from 0.04 to 0.07 per eV per atom."]}, "run_times": {"this_property": ["r²SCAN single point with band energies, 5 runs (4 atoms, 500 k-points): from 14 s (bands at 98 k-points) to 21 s (bands at 320 k-points) on 4 vCPUs (Intel Xeon), summing to 88 s.", "r²SCAN single point with band energies, 2 runs (4 atoms, 500 k-points): 11 s (bands at 663 k-points) and 16 s (bands at 1,794 k-points) on 16 vCPUs (Intel Xeon).", "BoltzTraP2, band interpolation and Boltzmann transport, 4 runs (4 atoms, 3 bands): from 2 s (98 irreducible k-points) to 23 s (1,794 irreducible k-points) on 4 vCPUs (AMD EPYC), summing to 31 s.", "Together these used 15 vCPU-minutes."]}}